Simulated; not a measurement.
{"formula": "RbTaWO6", "space_group": "Imma", "property": "relaxed structure and formation energy", "method": {"name": "r²SCAN", "program": "dft", "known_error": "On oxides and halides in our tests, it missed measured formation enthalpies by 0.07 eV per atom and volumes by 1% on average. Its competing phases and elements may have used any of our builds. Put on one zero, their energies agreed within 0.13 meV per atom in nine of ten, but about one magnetic run in fifty ended in another state."}, "notes": ["A learned potential took the relaxation's first steps, and DFT finished it. No distortion of lower symmetry was looked for, except any that an order of spins or orbitals brings, so the crystal may be unstable against one.", "The values with spin–orbit coupling rest on a further run, with no atom moved. All the others leave it out.", "The hull is built from a list of measured and predicted phases of these elements, in the same method. Most of those were relaxed by a learned potential and then loosely by DFT, which in a few left the potential's cell as it was.", "In our tests the cohesive energies of 22 transition metals missed by 0.4 eV per atom on average, and a compound carries its elements' errors in proportion.", "A label such as O1 counts that element's sites, in the structure's order.", "The formation energy is relative to bcc Rb, bcc Ta, bcc W and O₂ molecules.", "In a wide-gap oxide of Ti, V, Nb, Ta, Mo or W, the gap in r²SCAN is typically 0 to 15% below the measured edge of absorption, by our tests.", "With spin–orbit coupling a gap in r²SCAN is usually too narrow, so it needn't be nearer the real one than the gap without."], "values": {"formation_energy_eV_per_atom": -2.694, "energy_above_hull_meV_per_atom": 10, "cohesive_energy_eV_per_atom": 6.44, "band_gap_eV": 3.26, "gap_is_direct": false, "least_direct_gap_eV": 3.38, "density_g_per_cm3": 6.53, "volume_Å3_per_atom": 15.44, "magnetic_order": "none", "formation_energy_with_spin_orbit_eV_per_atom": -2.687, "band_gap_with_spin_orbit_eV": 3.14, "least_direct_gap_with_spin_orbit_eV": 3.29, "dimensions_of_bonding": 3, "is_polar": false, "nearest_neighbours_Å": {"W–O": 1.9, "Ta–O": 1.96, "Rb–O": 3.12}, "neighbours": {"Rb": "18 O at 3.12 to 3.78 Å", "Ta": "6 O (2 at 1.96 and 4 at 1.98 Å) [TaO₆ octahedron]", "W": "6 O (4 at 1.90 and 2 at 1.92 Å) [WO₆ octahedron]", "O1": "2 W at 1.92 Å (143° apart) and 1 Rb at 3.39 Å", "O2": "2 Ta at 1.96 Å (140° apart) and 3 Rb (1 at 3.12 and 2 at 3.72 Å)", "O3": "1 W at 1.90 Å, 1 Ta at 1.98 Å (W–O–Ta 142°) and 3 Rb (1 at 3.25, 1 at 3.67 and 1 at 3.78 Å)"}, "shortest_distances_of_other_pairs_Å": {"W–W": 3.65, "Ta–W": 3.66, "Ta–Ta": 3.67}, "lowest_mixture_of_other_formulas": [{"formula": "Rb2W2O7", "space_group": "P2_1/c", "share_of_atoms": 0.407, "formation_energy_eV_per_atom": -2.39, "structure_is_from": "the Materials Project"}, {"formula": "RbTa5O13", "space_group": "Pbcm", "share_of_atoms": 0.352, "formation_energy_eV_per_atom": -3.065, "structure_is_by_analogy": true}, {"formula": "RbTaW2O9", "space_group": "P1", "share_of_atoms": 0.241, "formation_energy_eV_per_atom": -2.587, "structure_is_by_analogy": true}], "energy_above_that_mixture_meV_per_atom": -20}, "measured": ["Measured on RbWTaO6 (Fd-3m): band gap 3.8 eV (powder)."], "structure": {"cell": {"a": 7.292, "b": 7.346, "c": 10.375}, "sites": [["Rb", "4e", 0, 0.25, 0.6343], ["Ta", "4a", 0, 0, 0], ["W", "4c", 0.25, 0.25, 0.25], ["O", "4e", 0, 0.25, 0.308], ["O", "4e", 0, 0.25, 0.9349], ["O", "16j", 0.1905, 0.0673, 0.1275]], "relaxed_in": "r²SCAN", "before_relaxation": {"source": "a calculated one from the Alexandria database", "space_group": "Imma", "cell": {"a": 7.408, "b": 7.431, "c": 10.51}, "sites": [["Rb", "4e", 0, 0.25, 0.6347], ["Ta", "4a", 0, 0, 0], ["W", "4c", 0.25, 0.25, 0.25], ["O", "4e", 0, 0.25, 0.3102], ["O", "4e", 0, 0.25, 0.9364], ["O", "16j", 0.1895, 0.0661, 0.1271]]}}, "notes_on_the_results": {"notes": ["Through its 6 O, Ta shares corners with 2 Ta (Ta–O–Ta 140°) and 4 W. Through its 6 O, W shares corners with 4 Ta and 2 W (W–O–W 143°). That count leaves out Rb.", "The crystal lies 10 meV per atom above another structure of this formula, one built by analogy with a form of RbWSbO₆, in space group Ima2. That structure has a formation energy of −2.704 eV per atom and 15.6 Å³ per atom, and is listed with 18 atoms in its primitive cell. On its own mesh of k-points, that structure's gap is 3.7 eV in r²SCAN.", "The relaxed crystal is itself among the listed phases, one from Alexandria.", "No moments survive from a start with parallel spins.", "The band gap is indirect, from a point near k = (0, 0.68, 0) to Γ. The least direct gap lies at the zone-boundary point k = (0, 0, 1). Here k is in the reciprocal axes of the conventional cell."]}, "run_times": {"relaxation_and_ground_state": ["The learned potential PET-MAD, first guess at the structure, which DFT may not use (18 atoms): 10 s on 4 vCPUs (AMD EPYC).", "r²SCAN single point, 3 runs (18 atoms): from 5 s (3×3×3 k-mesh) to 18 s (5×5×5 k-mesh) on 4 vCPUs, summing to 32 s.", "r²SCAN relaxation (18 atoms, 45 k-points, 4 steps): 9 s on 4 vCPUs (AMD EPYC 9R45).", "r²SCAN single point with band energies, 2 runs (18 atoms, 45 k-points): 10 s (bands at 31 k-points) and 13 s (bands at 55 k-points) on 4 vCPUs.", "r²SCAN+SOC single point with band energies (18 atoms, 3×3×3 k-mesh, bands at 10 k-points): 17 s on 4 vCPUs (Intel Xeon 6975P-C).", "r²SCAN+SOC single point with band energies (18 atoms, 3×3×3 k-mesh, with a search for the band edges over many further k-points): 10 s on 16 vCPUs (AMD EPYC).", "Together these used 8.7 vCPU-minutes."]}}